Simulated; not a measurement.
{"molecule": "BMe2(OH2)", "what": "The cross section and rate for the ionisation of aquadimethylboron by electrons, with its polarisability, in the gas", "formula": "C2H8BO", "ligands": {"Me": "methyl", "OH2": "aqua"}, "about": "Each species is calculated as one molecule in vacuum, in its lowest form found. Molecules are chosen to fill series, and some have never been made.", "series": ["The ions of MMe2(OH2), in the gas", "The ions of B(OH2)X2, in the gas", "The ions of BMe2L (L neutral), in the gas", "The ions of BMeₙ(OH2), in the gas"], "method": {"structure": "The lowest form found of the neutral, a doublet, from starts that the learned potential OrbMol-v2 proposed. It was relaxed in ωB97X-D3(BJ), in PySCF.", "cross_section": "The binary-encounter-Bethe (BEB) model of Kim and Rudd (Phys. Rev. A 50, 3954), a formula with no fitted constant, on the binding and kinetic energies of Hartree–Fock orbitals from PySCF 2.15.1. Those are in def2-TZVP. The level with the largest share (100%) of the orbital that ωB97X-D3(BJ)'s ion lacks is moved to ωB97M-V's vertical ionisation energy, as is any that lies above that, and the others keep Hartree–Fock's energies, which are often too deep. The rates depend strongly on those levels, so they're rougher than the peak. It's the total over all the ions that a collision gives, but leaves out excitation followed by autoionisation. Orbitals of like energies are listed together.", "on_G₀W₀'s_levels": "The same sum, on ωB97X-D3(BJ)'s orbitals in that basis, with their binding energies from PySCF's G₀W₀ (density-fitted, by analytic continuation), and with no level moved. Each estimates a band of the photoelectron spectrum, without spin–orbit coupling, though beyond about 20 eV a real band often breaks up into satellites. Levels that DFT puts deeper than 40 eV only keep DFT's energies, and are marked so. A level's make-up is Löwdin's, in the free atoms' orbitals. Each spin has levels of its own, which only roughly stand for the ion's multiplets.", "dipole_and_polarisability": "ωB97M-V without its VV10 term, in PySCF, with all electrons in x2c-TZVPPall and diffuse functions. The polarisability is the electronic part alone, from the dipole in small static fields."}, "checks_against_measurements": ["On 13 measured peak cross sections of main-group molecules (etchants, CO2 and halides of Si, Ga, Ge and Sn), BEB on Hartree–Fock's levels is off by a mean of 1.54 Å² (20.6%), and it misses the limits that were set beforehand (20% in values, 50% in their differences, and 85% of those with the right sign). Its mean signed error is -9.8%, and its largest is 3.71 Å². Its differences between related molecules are 38% off, and 10 of the 11 that are clearly not zero have the right sign. On those 13, BEB on G₀W₀'s levels is off by 22.7%, and misses the limits too. On 7 more (alcohols, oxides of nitrogen and C2H2), which are too few to judge, the two are off by 12.5% and 20.6%, or 16.1% and 19.5% with a rough value for SiMe4.", "The rates, and the cross sections away from the peak, aren't checked.", "On 240 measured photoelectron bands up to 20 eV, of 50 small closed-shell molecules with no metal (matched in order), G₀W₀ is off by a mean of 0.24 eV (1.6%) and at most 1.0 eV, which passes the limit of 3% that was set beforehand. On 58 measured first bands of closed shells, many with heavy atoms, G₀W₀ is off by a mean of 0.15 eV (1.3%) and at most 0.5 eV, which passes the limit of 3% that was set beforehand. Radicals' aren't checked.", "On 16 measured polarisabilities (of hydrides, halides, three metallocenes and OsO4), ωB97M-V is off by a mean of 0.31 Å³ (3.6%), which passes the limit of 6% that was set beforehand, as do its trends. It had no case like this one, so this counts as unchecked."], "vertical_ionisation_energy_eV": {"ωB97M-V": 5.85, "PBE0-D3(BJ)": 6.06, "r²SCAN-D4": 6.1, "B2GP-PLYP-D3(BJ)": 5.95, "CCSD(T)": 6.0}, "Hartree–Fock_orbitals_[binding_eV,kinetic_eV,electrons]": [[6.8, 25.7, 1, "moved to the ionisation energy"], [11.8, 32.3, 2], [13.2, 37.1, 1], [13.6, 36.8, 1], [13.9, 26.2, 4], [14.3, 25.4, 1], [14.9, 26.3, 2], [15.3, 29.2, 1], [16.9, 58.6, 1], [17.6, 56.4, 1], [19.3, 50.5, 2], [21.7, 49.4, 2], [24.5, 33.7, 2], [25.5, 32.8, 2], [39.2, 71.4, 2], [206.0, 296.8, 2], [304.0, 435.8, 4], [561.9, 794.4, 2]], "BEB_cross_section_Å²": {"8 eV": 0.59, "10 eV": 1.06, "12 eV": 1.43, "15 eV": 2.34, "20 eV": 4.63, "30 eV": 7.94, "50 eV": 10.6, "70 eV": 11.1, "100 eV": 10.7, "200 eV": 8.4, "500 eV": 4.9, "1000 eV": 2.96}, "its_peak": {"eV": 71, "Å²": 11.1}, "BEB_rate_coefficient_for_Maxwellian_electrons_m³_per_s": {"kT = 2 eV": {"value": 1.3e-15, "with_the_methods'_highest_and_lowest_ionisation_energies": [1.1e-15, 1.3e-15]}, "kT = 3 eV": {"value": 5.2e-15, "with_the_methods'_highest_and_lowest_ionisation_energies": [4.7e-15, 5.2e-15]}, "kT = 5 eV": {"value": 2.1e-14, "with_the_methods'_highest_and_lowest_ionisation_energies": [2e-14, 2.1e-14]}, "kT = 10 eV": {"value": 8.7e-14, "with_the_methods'_highest_and_lowest_ionisation_energies": [8.4e-14, 8.7e-14]}}, "on_G₀W₀'s_levels": {"G₀W₀_levels_[binding_eV,kinetic_eV,electrons,make-up]": [[6.1, 26.3, 1, "64% B 2p"], [11.0, 33.0, 2, "62% C 2p"], [12.4, 40.0, 1, "51% C 2p"], [12.7, 40.1, 1, "48% C 2p, 20% H 1s"], [13.2, 26.8, 4, "58% C 2p, 38% H 1s"], [13.8, 27.5, 2, "54% C 2p, 32% H 1s"], [14.2, 27.4, 2, "57% C 2p, 26% H 1s"], [15.3, 57.6, 1, "81% O 2p"], [15.7, 55.3, 1, "75% O 2p"], [17.7, 50.5, 2, "64% O 2p"], [20.6, 50.3, 2, "66% O 2p, 28% H 1s"], [21.8, 34.8, 2, "47% C 2s, 34% H 1s"], [22.4, 33.5, 2, "48% C 2s, 32% H 1s"], [34.4, 71.9, 2, "69% O 2s, 23% H 1s"], [185.7, 296.4, 2, "99% B 1s", "DFT's"], [278.2, 435.4, 4, "99% C 1s", "DFT's"], [525.4, 793.8, 2, "100% O 1s", "DFT's"]], "BEB_cross_section_Å²": {"8 eV": 0.461, "10 eV": 0.893, "12 eV": 1.33, "15 eV": 2.55, "20 eV": 5.13, "30 eV": 8.8, "50 eV": 11.6, "70 eV": 12.1, "100 eV": 11.6, "200 eV": 9.06, "500 eV": 5.27, "1000 eV": 3.18}, "its_peak": {"eV": 70, "Å²": 12.1}, "BEB_rate_coefficient_for_Maxwellian_electrons_m³_per_s": {"kT = 2 eV": 1.1e-15, "kT = 3 eV": 5e-15, "kT = 5 eV": 2.2e-14, "kT = 10 eV": 9.4e-14}, "agreement": "Its first level, at 6.12 eV, is 5% above ωB97M-V's vertical ionisation energy. Its peak is 9% above that on Hartree–Fock's levels, and its rate at kT = 3 eV is 5% below theirs."}, "in_ωB97M-V": {"dipole_moment_D": 3.22, "mean_polarisability_Å³": 10.0}, "atoms_in_ωB97X-D3(BJ)_Å": "B 0.000 0.000 0.000; C 0.319 -0.513 -1.464; H -0.523 -1.117 -1.818; H 0.437 0.318 -2.177; H 1.208 -1.149 -1.545; C -1.180 1.006 0.324; H -1.133 1.912 -0.300; H -1.237 1.326 1.370; H -2.134 0.517 0.101; O 1.462 0.868 0.491; H 1.336 1.066 1.428; H 2.172 0.216 0.441", "run_times": ["ωB97X-D3(BJ) relaxations of a neutral species, with its vibrations, and its single points in four functionals and with spin–orbit coupling, and its ions at that structure, its Hartree–Fock orbitals and its dipole in small fields, in PySCF (12 atoms): 625 s on 4 vCPUs (AMD EPYC).", "ωB97X-D3(BJ) single points of a neutral and its cation, with the neutral's Hartree–Fock orbitals and G0W0 levels, in PySCF (12 atoms): 32 s on 4 vCPUs (AMD EPYC)."]}